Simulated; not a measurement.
{"formula": "Ca8GaGe2", "space_group": "C2/m", "property": "orbital make-up of the electronic states", "method": {"name": "r²SCAN, with Löwdin's projections of the states", "program": "our DFT code", "known_error": "In our tests on 61 crystals, our DFT code and VASP agreed within 0.05 eV on a centre and 1 point on a share nine times in ten, but another choice of orbitals often changes a share by 10 to 60% of itself, and typically moves a centre by 0.1 eV, or by 0.3 for an early metal's d and 0.7 for a metal's p."}, "notes": ["Our DFT code projects the states on free atoms' orbitals, made orthogonal by Löwdin's method, and our own script averages over energy, so counts and shares are approximate."], "caution": "The crystal's structure or ground state is in some doubt; see the notes after the results.", "structure": {"cell": {"a": 19.139, "b": 5.076, "c": 7.127, "beta": 103.67}, "sites": [["Ca", "4i", 0.0916, 0, 0.4426], ["Ca", "4i", 0.1637, 0, 0.9634], ["Ca", "4i", 0.2887, 0, 0.6819], ["Ca", "4i", 0.4628, 0, 0.2045], ["Ga", "2a", 0, 0, 0], ["Ge", "4i", 0.307, 0, 0.2753]], "relaxed_in": "r²SCAN", "starting_structure": "a calculated one from the Alexandria database"}, "values": {"filled_shells": null, "shares_at_the_fermi_level_percent": null}, "ground_state": {"method": "r²SCAN", "program": "our DFT code", "energy_above_hull_meV_per_atom": 76, "magnetic_order": "ferromagnetic"}, "notes_on_the_results": {"notes": ["A run for this analysis departs from the ground state's: a moment differs by 0.66 μB. So one of the two isn't converged, or they are in different states. For that reason its figures, which follow, don't count as the crystal's values. Filled states per atom, of the shells that this analysis covers, with their centre, and in brackets their mean energies around the 10% and the 90% mark: Ga 4s, 1.7 electrons at −5.94 eV (−6.27 to −3.30); Ga 4p, 3.7 electrons at −1.28 eV (−2.55 to −0.39); Ge 4s, 1.7 electrons at −8.27 eV (−8.54 to −6.53); Ge 4p, 4.4 electrons at −2.01 eV (−3.09 to −1.14). Energies are from the Fermi level, and states are counted down to −17 eV. A shell may have gaps between its marks, and a little weight in a distant band can pull either one far out.", "A run for this analysis departs from the ground state's: a moment differs by 0.65 μB. So one of the two isn't converged, or they are in different states. For that reason its figures, which follow, don't count as the crystal's values. States at the Fermi level, per eV and per atom of each element: Ca 3d 0.302, Ga 4s 0.009, Ga 4p 0.259, Ge 4s 0.010 and Ge 4p 0.103. So the states there are 63% Ca 3d, 7% Ga 4p, 1% Ge 4s, 5% Ge 4p and 24% in other orbitals. The d shell of Ca is wide enough to take in part of its neighbours' states, so its share can be too high. All the states, of both spins, per eV and atom: 0.346 at the Fermi level. Below it they average 0.638 over 0.3 eV and 0.545 over 1.5 eV, and above it 0.661 and 0.914. Averaged over about 0.1 eV, the curve that gives those means has 0.760 at its own Fermi level, so the figures at the Fermi level depend much on how the states are smeared and sampled. Within 1.5 eV of the Fermi level, and averaged over about 0.1 eV, that density is highest (1.30) at +1.35 eV. It is lowest (0.14) at −0.75 eV.", "The remaining notes are on the crystal's structure and ground state.", "DFT often gives a metal weak moments that the real one lacks, so this one's may not be real."]}, "run_times": {"this_property": ["Our DFT code, r²SCAN single point with density of states, 8 runs (11 atoms, 1,960-point k-mesh for the density of states, spin-polarised): from 3.1 min (245 k-points) to 16 min (968 k-points) on 16 vCPUs, summing to 57 min.", "Of these, the runs added for the analysis of the shells (methods run: r²SCAN) used 7.5 vCPU-hours.", "Of these, the runs added for the analysis of the Fermi level (methods run: r²SCAN) used 7.7 vCPU-hours.", "A calculation may also rest on runs that weren't added for it."]}}